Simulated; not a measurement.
{"formula": "LaTaN3", "space_group": "P1", "property": "effective masses", "method": {"name": "r²SCAN without spin–orbit coupling or phonons, as the bare bands' conductivity masses, averaged over each edge's carriers at 300 K", "program": "The DFT code and BoltzTraP2 26.3.1", "known_error": "In our tests against HSE06 with spin–orbit coupling, r²SCAN's mean masses were 8% off for the electrons of 12 semiconductors and 13% off for the holes of nine, which were mostly too light."}, "notes": ["A carrier's mass is the harmonic mean over directions.", "The distance to the next band is the least at one k-point, among the states within 0.1 eV of the edge.", "Spin–orbit coupling on its heavy atoms can change the masses markedly.", "Coordinates of k are in the reciprocal axes of the conventional cell.", "The remaining notes are on the crystal's structure and ground state.", "The gap in r²SCAN is typically 20 to 30% too narrow, by our tests."], "caution": "The crystal's structure or ground state is in some doubt; see the notes after the results.", "values": {"electron_mass_mₑ": 0.91, "electron_masses_by_direction_mₑ": {"at 4° from c": 0.58, "at 7° from b": 0.96, "at 5° from the normal to the bc plane": 1.9}, "electron_density_of_states_mass_mₑ": 1.5, "effective_density_of_conduction_states_at_300_K_per_cm3": 4.8e+19, "conduction_bottom_at": "near k = (0.17, 0.07, 0.05)", "distance_to_the_next_conduction_band_eV": 0.58, "hole_mass_mₑ": 1.5, "hole_masses_by_direction_mₑ": {"at 4° from the normal to the ac plane": 0.93, "at 2° from [101]": 1.6, "at 27° from a": 3.0}, "hole_density_of_states_mass_mₑ": 2.6, "effective_density_of_valence_states_at_300_K_per_cm3": 1e+20, "valence_top_at": "near k = (0.38, 0.06, 0.11)", "distance_to_the_next_valence_band_eV": 0.31}, "structure": {"cell": {"a": 3.853, "b": 5.928, "c": 6.028, "alpha": 95.41, "beta": 95.49, "gamma": 93.51}, "sites": [["La", "1a", 0, 0, 0], ["La", "1a", 0.0471, 0.4766, 0.4431], ["Ta", "1a", 0.4902, 0.4849, 0.9532], ["Ta", "1a", 0.5665, 0.9671, 0.4731], ["N", "1a", 0.079, 0.04, 0.4279], ["N", "1a", 0.5221, 0.7566, 0.1776], ["N", "1a", 0.5428, 0.2731, 0.1745], ["N", "1a", 0.5619, 0.7408, 0.6828], ["N", "1a", 0.6947, 0.2686, 0.7091], ["N", "1a", 0.9838, 0.392, 0.8422]], "relaxed_in": "r²SCAN", "starting_structure": "a calculated one from the Alexandria database"}, "ground_state": {"method": "r²SCAN", "program": "dft", "energy_above_hull_meV_per_atom": 71, "magnetic_order": "none"}, "notes_on_the_results": {"notes": ["The remaining notes are on the crystal's structure and ground state.", "Started from a learned potential's guess instead, DFT relaxes the crystal into another form, with space group P1 and 14.68 Å³ per atom, which is 7 meV per atom lower.", "Another structure of this formula, one from the Materials Project in space group P2_1/c, lies 11 meV per atom below the crystal."]}, "run_times": {"this_property": ["r²SCAN single point with band energies, 5 runs (10 atoms, 72 k-points): from 12 s (bands at 268 k-points) to 23 s (bands at 320 k-points) on 16 vCPUs (Intel Xeon), summing to 86 s.", "r²SCAN single point with band energies (10 atoms, 72 k-points, bands at 2 k-points): 17 s on 4 vCPUs (Intel Xeon).", "BoltzTraP2, band interpolation and Boltzmann transport (10 atoms, 4 bands, 705 irreducible k-points): 15 s on 4 vCPUs (AMD EPYC).", "Together these used 25 vCPU-minutes."]}}